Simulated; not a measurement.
{"formula": "CuAlIBr3", "space_group": "P1", "property": "orbital make-up of the electronic states", "method": {"name": "r²SCAN+rVV10, with Löwdin's projections of the states", "program": "our DFT code", "known_error": "In our tests on 61 crystals, our DFT code and VASP agreed within 0.05 eV on a centre and 1 point on a share nine times in ten, but another choice of orbitals often changes a share by 10 to 60% of itself, and typically moves a centre by 0.1 eV, or by 0.3 for an early metal's d and 0.7 for a metal's p."}, "notes": ["Our DFT code projects the states on free atoms' orbitals, made orthogonal by Löwdin's method, and our own script averages over energy, so counts and shares are approximate.", "A shell's centre is the mean energy of the middle 80% of its filled states, over all its element's atoms, and its marks are the means around their 10% and 90% points. Its count includes its share of the bonds, so a formally empty shell has one too.", "Energies are from the valence-band top, and states are counted down to −12 eV, or −17 for Al 3p, I 5p and Br 4p. A shell may have gaps between its marks, so its centre is a mean and needn't be a level. Weight in a distant band can pull a mark far out, and the centre too.", "The shares of the highest filled and the lowest empty state are means over any states that are degenerate with them. Those within 0.3 eV can differ, since a flatter band nearby can outweigh that state.", "These states are calculated without spin–orbit coupling, which would split Br 4p and I 5p.", "The remaining notes are on the crystal's structure and ground state.", "r²SCAN binds monovalent Cu in halides too weakly against divalent Cu and the metal, by 0.3 to 0.5 eV for each Cu atom in our tests against measurement. So it makes the real CuCl, CuBr and CuI unstable, and halides with less Cu too stable.", "r²SCAN+rVV10 puts Cu's and Ag's filled d levels too high, so such a compound's gap is typically 1 to 2 eV too narrow, and can close."], "caution": "Some of these results are doubtful; see the notes after them.", "values": {"filled_shells": {"Cu 3d": {"electrons_per_atom": 9.9, "centre_eV": -0.56, "lower_mark_eV": -2.6, "upper_mark_eV": -0.1}, "Al 3p": {"electrons_per_atom": 1.6, "centre_eV": null, "lower_mark_eV": null, "upper_mark_eV": -2.6}, "I 5p": {"electrons_per_atom": 5.3, "centre_eV": -2.56, "lower_mark_eV": -4.5, "upper_mark_eV": -0.8}, "Br 4p": {"electrons_per_atom": 5.4, "centre_eV": -3.38, "lower_mark_eV": -5.2, "upper_mark_eV": -1.6}}, "shares_within_0.3_eV_of_the_valence_band_top_percent": {"Cu 3d": 75, "Br 4p": 14, "I 5p": 8, "Al 3p": 1, "the rest": 2}, "shares_within_0.3_eV_of_the_conduction_band_bottom_percent": {"Br 4p": 15, "I 5p": 6, "Al 3p": 1, "the rest": 78}, "shares_of_the_highest_filled_state_percent": {"Cu 3d": 67, "I 5p": 17, "Br 4p": 14, "the rest": 2}, "shares_of_the_lowest_empty_state_percent": {"Br 4p": 13, "I 5p": 6, "the rest": 81}}, "structure": {"cell": {"a": 5.727, "b": 5.812, "c": 6.66, "alpha": 66.14, "beta": 65.25, "gamma": 90.65}, "sites": [["Cu", "1a", 0, 0, 0], ["Al", "1a", 0.7403, 0.237, 0.5049], ["I", "1a", 0.1366, 0.6127, 0.2474], ["Br", "1a", 0.3891, 0.3584, 0.7485], ["Br", "1a", 0.6254, 0.128, 0.2536], ["Br", "1a", 0.8574, 0.8877, 0.7436]], "relaxed_in": "r²SCAN+rVV10", "starting_structure": "a calculated one from the Open Quantum Materials Database"}, "ground_state": {"method": "r²SCAN+rVV10", "program": "our DFT code", "energy_above_hull_meV_per_atom": 35, "magnetic_order": "none"}, "notes_on_the_results": {"notes": ["Part of Al 3p lies far down, among the s bands, which pull its lower mark down to −15.5 eV, and can pull its centre too, which comes out at −7.45 eV, so neither is given as a value.", "The rest of the states lies in shells that aren't named, such as most elements' outer s, or in no orbital, as between the atoms. At the conduction-band bottom it is so large that the named shells are a poor description. Most metals' empty p shells aren't projected on, so their neighbours' counts and shares take in part of that weight."]}, "run_times": {"this_property": ["Our DFT code, r²SCAN+rVV10 single point with density of states (6 atoms, 5×5×5 k-mesh, 11×11×11 k-mesh for the density of states): 51 s on 16 vCPUs (Intel Xeon)."]}}